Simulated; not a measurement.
{"formula": "KAlH4P4O14", "space_group": "P-1", "property": "refractive index and optical absorption", "method": {"name": "r²SCAN+rVV10 by independent particles, moved to HSE06's gap, without excitons, local fields, phonons or spin–orbit coupling", "program": "dft", "known_error": "In our tests on 54 crystals with direct gaps over 1.2 eV, it missed the refractive index measured below the gap by 3% on average, while Abbe numbers were about a quarter too high, and absorption near the edge was often only half the measured."}, "notes": ["Local fields would lower the index and the absorption most for light polarised perpendicular to its layers. In our tests on four layered semiconductors, that index less the one within the layers was 0.2 to 0.6 too high, so a large birefringence may be half the real one, and a small one many times too small or of the wrong sign.", "The onsets share the error of HSE06's gap. In our tests on 19 crystals other than halides to which it gave over 6 eV, HSE06 missed the measured gap, mostly an edge of absorption, by 0.65 eV on average, and was usually too narrow.", "The remaining notes are on the crystal's structure and ground state.", "The gap in r²SCAN+rVV10 is typically 20 to 30% too narrow, by our tests."], "values": {"refractive_index_at_long_wavelengths": 1.56, "electronic_permittivity": 2.42, "refractive_index_at_589_nm": 1.56, "refractive_index_at_589_nm_by_polarisation": {"at 29° from b": 1.54, "at 30° from a": 1.57, "at 34° from c": 1.58}, "birefringence_at_long_wavelengths": 0.039, "birefringence_at_589_nm": 0.04, "abbe_number": 94, "onset_of_direct_absorption_at_1_per_μm_eV": 8.71, "onset_above_band_gap_eV": 0.89, "onset_of_direct_absorption_at_10_per_μm_eV": 9.71, "direct_absorption_at_589_nm_per_μm": 0, "efficiency_of_an_ideal_solar_cell_0.5_μm_thick_by_direct_absorption_percent": 0.0}, "structure": {"cell": {"a": 4.849, "b": 7.377, "c": 7.648, "alpha": 82.54, "beta": 84.25, "gamma": 74.63}, "sites": [["K", "1a", 0, 0, 0], ["Al", "1c", 0, 0.5, 0], ["H", "2i", 0.1224, 0.7878, 0.4156], ["H", "2i", 0.3093, 0.9965, 0.616], ["P", "2i", 0.3156, 0.2368, 0.3175], ["P", "2i", 0.4214, 0.6085, 0.2294], ["O", "2i", 0.1667, 0.2779, 0.1478], ["O", "2i", 0.1638, 0.1614, 0.4794], ["O", "2i", 0.2483, 0.629, 0.0709], ["O", "2i", 0.2644, 0.4111, 0.8129], ["O", "2i", 0.3054, 0.7807, 0.3364], ["O", "2i", 0.3696, 0.4319, 0.3606], ["O", "2i", 0.3817, 0.8982, 0.7174]], "relaxed_in": "r²SCAN+rVV10", "starting_structure": "a calculated one from the Materials Project"}, "ground_state": {"method": "r²SCAN+rVV10", "program": "dft", "energy_above_hull_meV_per_atom": 0, "magnetic_order": "none"}, "notes_on_the_results": {"notes": ["Every transition is moved up by 1.31 eV, which makes the least direct gap 7.93 eV, as in HSE06. The band gap in HSE06 is 7.82 eV, and without phonons nothing is absorbed between the two.", "The transition across r²SCAN+rVV10's least direct gap, at Γ, is forbidden or nearly so: its Kane energy 2|p|²/m is under 0.01 eV. The first transition at that point whose mean Kane energy is 1 eV or more lies 1.15 eV higher.", "Direct absorption that is under 1 per μm, but can still matter in a thick piece, begins at the least direct gap of 7.93 eV.", "Some polarisation reaches 1 per μm at 8.26 eV, and at 9.06 eV all of them do, a spread of 0.79 eV. The first polarisation lies at 42° from a and the last at 44° from b, 87° apart.", "Up to 15 eV, the mean ε₂, smoothed, has a peak of 3.3 at 11.6 eV."]}, "run_times": {"this_property": ["HSE06 single point with band energies (24 atoms, 24 k-points, bands at 6 k-points): 23 s on 16 vCPUs (AMD EPYC).", "r²SCAN+rVV10 single point with independent-particle optics, 2 runs (24 atoms, 72 k-points): 14 s (1 k-point for the optics, 48 empty bands) and 2.7 min (70 empty bands) on 16 vCPUs (AMD EPYC).", "Together these used 53 vCPU-minutes."]}}